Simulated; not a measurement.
{"formula": "Cs2Ba2PuO6", "space_group": "C2/m", "property": "band gap", "method": {"name": "HSE06, without phonons or spin–orbit coupling", "program": "dft", "known_error": "We have no test on such magnets, and in our tests on four magnetic dioxides of actinides HSE06 missed the measured gap by 0.3 eV on average."}, "notes": ["Spin–orbit coupling, which is left out, splits a partly filled f shell, and may change this gap markedly.", "Coordinates of k are in the reciprocal axes of the conventional cell.", "The remaining notes are on the crystal's structure and ground state.", "A partly filled 5f shell has several states in r²SCAN, and a calculation can end in one that is up to 0.1 eV per atom above the lowest, with another gap and another ranking of the magnetic orders.", "r²SCAN puts the filled 5f levels of plutonium too high and the empty ones too low, so the real gap may be much wider than r²SCAN's, as it was by 1.5 to 2 eV in our tests of three dioxides.", "r²SCAN can choose the wrong magnetic order, or give one to a crystal that really has none."], "caution": "The crystal's structure or ground state is in some doubt; see the notes after the results.", "values": {"band_gap_eV": 2.67, "gap_type": "direct", "valence_top_at": "zone-boundary point k = (0, 1, 0)", "conduction_bottom_at": "zone-boundary point k = (0, 1, 0)", "least_direct_gap_eV": 2.67, "band_gap_with_spin_orbit_eV": null}, "structure": {"cell": {"a": 6.683, "b": 11.17, "c": 7.17, "beta": 106.17}, "sites": [["Cs", "4g", 0, 0.1679, 0], ["Ba", "4h", 0, 0.3379, 0.5], ["Pu", "2c", 0, 0, 0.5], ["O", "4i", 0.2038, 0, 0.3258], ["O", "8j", 0.1802, 0.1376, 0.6597]], "relaxed_in": "r²SCAN", "starting_structure": "a calculated one from the Alexandria database"}, "ground_state": {"method": "r²SCAN", "program": "dft", "energy_above_hull_meV_per_atom": 41, "band_gap_eV": 0.94, "band_gap_with_spin_orbit_eV": 0.85, "magnetic_order": "ferromagnetic", "kind_of_order_is_decided_in_this_method": false}, "notes_on_the_results": {"notes": ["Both edges belong to the majority spin.", "HSE06 with spin–orbit coupling isn't set up here for magnets. The change that the coupling makes in r²SCAN would leave a gap of 2.58 eV, but what it does to this partly filled shell there needn't hold in HSE06.", "The remaining notes are on the crystal's structure and ground state.", "The ground state's moments on plutonium are the spins alone, without the orbital moments that spin–orbit coupling brings. The real moments on plutonium, and their order, may be quite different, or they may vanish.", "The magnetic order is undecided, since the lowest states are too close to rank with confidence.", "A distortion to a lower symmetry shifts atoms by up to 0.01 Å, which is averaged out in the structure that is given."]}, "run_times": {"this_property": ["HSE06 single point with band energies, 2 runs (11 atoms, 36 k-points, bands at 7 k-points, spin-polarised): 10 to 11 min each on 16 vCPUs (Intel Xeon).", "PBEsol+U single point, 2 runs (11 atoms, 18 k-points, spin-polarised): 14 to 40 s each on 4 vCPUs (Intel Xeon).", "PBEsol+U single point (11 atoms, 18 k-points, spin-polarised): 20 s on 16 vCPUs (Intel Xeon).", "PBEsol+U search for the lowest filling of the orbitals (11 atoms, 18 k-points, spin-polarised, light settings): 1.7 min on 4 vCPUs (Intel Xeon).", "Together these used 5.8 vCPU-hours."]}}